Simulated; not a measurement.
{"material": "amorphous Sb₂₃Si₆Te₆₀S₁₁", "family": "selector and phase-change alloys", "design": {"base": "Te", "second": "Sb", "second_percent": 23, "third": "Si", "third_percent": 6, "fourth": "S", "fourth_percent": 11}, "nominal_atomic_percent": {"S": 11.0, "Sb": 23.0, "Si": 6.0, "Te": 60.0}, "method": "One cell of this glass, which learned potentials quenched from the melt and DFT then relaxed. One cell's values scatter about the glass's. The melts were cooled under a load, which was chosen to bring six trial glasses near their measured densities. So fast a quench leaves more disorder than a real glass has, and the composition may really crystallise or unmix. VASP then calculated the cells in r²SCAN+rVV10 at one k-point, without spin. A cell counts as relaxed if no force is over 0.15 eV/Å. A learned potential proposes how the ions follow a strain or a field, and directions in which it slides are pinned. That can leave one cell's modulus a fifth too high. The moduli are Voigt's averages, an upper bound. Neighbours are counted within 0.4 Å of the sum of their covalent radii but not across four-membered rings, and their means are over the atoms. The mean bond length averages each kind of bond's median. The formation energy is from the elements' crystals and molecules, whose runs had their own cutoff and k-meshes, with no correction. The electrons' responses are plain r²SCAN's. The spectrum is of independent electrons on a finer mesh, with the empty bands raised by HSE06's shift. Tauc's line is fitted where α is 100,000 to 400,000 per cm. The index is at 1550 nm, from that spectrum alone. The index leaves out the defects' absorption, below the Tauc gap or under 0.25 eV in r²SCAN. A nearly gapless cell's index can be a fifth from the others'.", "check_against_measurements": {"summary": "Against measurements on chalcogenide films and glasses, this method's mean error, and its root-mean-square error in a change, were: density 3% low and 4% (32 cases, and 1 with no value); Young's modulus 14% low and 20% (32 cases); index 7% high and 11% (18 cases); dielectric constant κ 4% high and 24% (8 cases, and 2 with no value); Tauc gap 22% low and 29% (27 cases). Over amorphous materials of all sorts, they were 1% high and 2% for 50 bond lengths, and 1% high and 13% for 53 coordination numbers. Between like materials the Tauc gap did no better than predicting no change. There were too few cases to judge dielectric constant κ. No formation energy or thermal conductivity was compared.", "properties": {"density": {"bar": "met", "least_change_taken_as_resolved": "10%"}, "Young's modulus": {"bar": "missed, with an error in a change of 20%, against a bar of 13% and 44% for predicting no change", "least_change_taken_as_resolved": "22%"}, "refractive index": {"bar": "missed, with an error in a change of 11%, against a bar of 3.5% and 22% for predicting no change", "least_change_taken_as_resolved": "13%"}, "mean bond length": {"bar": "missed, with an error in a change of 2.7% among films, against a bar of 2% and 22% for predicting no change", "least_change_taken_as_resolved": "4%"}, "mean coordination number": {"bar": "missed, with an error in a change of 13% (15% among films), against a bar of 10% and 69% for predicting no change", "least_change_taken_as_resolved": "17%"}}, "failed": {"Tauc gap, between like materials": "an error in a change of 29%, against a bar of 9% and 24% for predicting no change"}}, "atoms_in_the_cell": {"S": 11, "Sb": 22, "Si": 6, "Te": 59}, "density_g_per_cm3": 5.317, "youngs_modulus_gpa": 19.438, "mean_coordination": 2.449, "mean_bond_length_angstrom": 2.727, "formation_energy_ev_per_atom": -0.048, "refractive_index": 4.291, "tauc_gap_ev": 0.832, "bulk_modulus_gpa": 15.669, "shear_modulus_gpa": 7.515, "hse06_gap_between_levels_at_gamma_ev": 0.288, "failures": ["It gave no response to a field. Its gap in r²SCAN is under 0.25 eV, which is too narrow for a finite field."], "structure_from_the_learned_potential": {"cubic_cell_side_angstrom": 14.821, "positions_angstrom": {"S": [[3.126, 11.993, 6.49], [10.909, 11.469, 10.032], [8.541, 10.737, 7.94], [8.002, 12.499, 14.302], [4.949, 11.422, 12.753], [7.529, 12.523, 10.899], [6.091, 9.92, 0.928], [11.825, 9.962, 6.86], [2.657, 9.531, 0.332], [2.68, 3.825, 7.829], [10.5, 8.074, 9.305]], "Sb": [[1.92, 0.041, 10.113], [4.77, 2.734, 6.741], [0.36, 14.82, 14.25], [12.789, 4.526, 5.248], [11.541, 5.61, 2.144], [7.974, 2.948, 11.613], [0.923, 2.68, 6.708], [12.851, 11.04, 0.768], [3.483, 11.918, 4.011], [11.712, 4.057, 13.004], [12.641, 7.702, 7.647], [14.13, 12.03, 8.677], [0.071, 1.043, 3.364], [4.756, 8.517, 14.166], [7.081, 0.43, 0.209], [4.388, 2.996, 13.376], [12.552, 0.578, 7.451], [7.918, 4.632, 0.739], [7.126, 5.311, 5.467], [9.723, 10.964, 13.352], [6.703, 7.923, 9.133], [6.489, 0.546, 3.896]], "Si": [[9.007, 12.218, 9.407], [6.056, 11.703, 14.604], [4.199, 13.815, 6.669], [6.408, 10.701, 11.337], [10.491, 9.982, 8.499], [1.143, 8.775, 13.874]], "Te": [[0.725, 12.318, 0.848], [9.81, 0.288, 11.556], [13.45, 3.502, 0.68], [7.703, 2.151, 5.82], [11.825, 1.875, 5.071], [4.55, 4.601, 4.574], [2.231, 7.06, 12.311], [12.709, 0.929, 1.469], [12.138, 12.419, 3.424], [10.191, 7.636, 3.942], [1.767, 11.994, 10.022], [3.621, 8.128, 6.229], [6.7, 13.283, 6.048], [2.565, 5.236, 0.036], [10.423, 6.368, 14.345], [1.99, 1.308, 1.314], [2.775, 3.374, 11.043], [4.663, 14.757, 8.928], [6.008, 0.827, 12.256], [14.435, 10.528, 12.941], [7.639, 6.986, 3.052], [13.749, 4.338, 7.902], [14.077, 7.662, 0.32], [13.982, 5.227, 11.653], [2.802, 14.43, 12.786], [12.287, 1.355, 11.136], [11.605, 13.096, 14.162], [0.428, 8.703, 6.437], [6.296, 5.016, 12.786], [9.752, 3.604, 2.798], [4.992, 10.139, 9.349], [10.199, 5.656, 6.404], [0.364, 12.912, 3.572], [4.839, 13.527, 0.984], [13.887, 13.802, 10.995], [10.821, 13.435, 6.37], [0.824, 3.993, 4.205], [9.39, 11.951, 2.816], [6.47, 4.374, 8.575], [9.229, 14.563, 8.495], [0.15, 14.01, 6.852], [0.618, 6.694, 2.513], [4.762, 6.447, 1.289], [9.264, 2.461, 14.136], [0.693, 3.267, 12.951], [5.888, 2.613, 1.654], [3.356, 0.64, 4.949], [10.033, 3.613, 8.435], [7.722, 8.798, 12.213], [13.57, 8.446, 10.225], [10.118, 9.493, 0.889], [3.324, 9.089, 3.686], [1.489, 8.5, 9.848], [6.502, 8.096, 6.26], [6.229, 11.237, 4.276], [4.503, 6.21, 9.283], [9.042, 14.75, 2.687], [10.002, 5.118, 10.766], [13.953, 8.609, 4.003]]}}, "structure_relaxed_by_dft": {"cubic_cell_side_angstrom": 14.963, "positions_angstrom": {"S": [[3.284, 12.099, 6.352], [10.952, 11.665, 10.217], [8.547, 11.157, 8.087], [8.105, 12.376, 14.883], [5.011, 11.62, 13.008], [7.648, 12.541, 11.311], [5.703, 10.088, 1.117], [11.911, 10.373, 7.035], [2.338, 9.445, 0.425], [2.759, 4.053, 7.513], [10.317, 8.331, 9.175]], "Sb": [[1.711, 14.892, 10.097], [4.869, 2.763, 6.757], [0.32, 0.206, 14.21], [12.734, 4.538, 5.326], [11.341, 5.883, 2.311], [7.958, 3.042, 11.684], [1.016, 2.662, 6.681], [13.386, 11.13, 0.465], [3.913, 11.657, 3.952], [11.718, 4.319, 12.968], [12.501, 7.983, 7.533], [14.599, 11.946, 8.756], [0.087, 0.881, 3.237], [4.585, 8.703, 14.32], [7.193, 0.431, 14.934], [4.171, 2.671, 13.242], [12.835, 0.526, 7.642], [7.558, 4.721, 0.54], [7.479, 5.221, 4.856], [9.711, 11.037, 13.481], [6.864, 7.757, 9.52], [6.674, 0.585, 3.879]], "Si": [[9.044, 12.451, 9.69], [6.059, 11.812, 14.899], [4.244, 13.982, 6.532], [6.466, 10.739, 11.672], [10.475, 10.311, 8.588], [0.941, 8.571, 14.073]], "Te": [[1.043, 12.585, 0.453], [10.079, 0.3, 11.782], [13.518, 3.724, 0.658], [7.841, 2.155, 5.913], [11.871, 1.862, 5.316], [4.797, 4.6, 4.398], [2.153, 6.988, 12.478], [12.857, 1.123, 1.371], [12.378, 12.922, 4.353], [10.16, 7.882, 4.064], [2.207, 12.11, 9.825], [4.114, 7.94, 6.607], [6.811, 13.526, 5.989], [2.632, 5.193, 14.945], [10.263, 6.917, 14.75], [1.953, 1.463, 1.175], [2.572, 3.31, 10.955], [4.65, 0.082, 8.747], [6.068, 0.838, 12.121], [14.332, 10.203, 12.932], [7.569, 7.615, 3.137], [14.111, 4.558, 7.794], [14.162, 7.253, 0.446], [14.082, 5.214, 11.489], [2.769, 14.702, 12.761], [12.366, 1.822, 11.564], [11.783, 13.071, 14.208], [0.33, 8.591, 6.461], [6.173, 4.921, 12.887], [9.517, 3.864, 2.954], [5.2, 10.058, 9.627], [10.261, 5.462, 6.761], [0.72, 12.818, 3.158], [4.959, 13.802, 1.011], [13.904, 13.878, 10.712], [10.883, 13.711, 6.643], [0.606, 3.716, 4.046], [9.963, 12.384, 3.099], [6.419, 4.109, 8.95], [9.122, 14.957, 9.129], [0.021, 13.89, 6.625], [0.816, 6.866, 2.63], [4.845, 6.514, 1.191], [9.325, 2.743, 14.289], [0.554, 3.334, 13.028], [5.848, 2.537, 1.387], [3.462, 0.753, 4.866], [10.591, 3.622, 8.804], [7.609, 8.814, 12.802], [13.501, 8.222, 10.183], [10.524, 9.545, 0.795], [3.646, 8.804, 4.042], [1.301, 8.463, 10.01], [6.895, 7.874, 6.679], [6.637, 11.18, 4.569], [4.6, 6.079, 9.638], [9.246, 0.06, 2.558], [9.979, 5.374, 10.834], [14.273, 8.828, 3.964]]}}, "run_times": ["melt and quench on a learned NEP in LAMMPS, and an anneal on PET-MAD-S 1.6, 6 runs (98 to 102 atoms): 1,076 to 1,202 s each on 4 vCPUs (AMD EPYC).", "r²SCAN+rVV10 relaxation in VASP, 6 runs (98 to 102 atoms): 931 to 3,409 s each on 16 vCPUs (AMD EPYC, Intel Xeon).", "r²SCAN response to a field in VASP, with no result, 2 runs: 145 to 156 s each on 16 vCPUs (AMD EPYC).", "r²SCAN+rVV10 elastic constants in VASP, 5 runs (98 to 102 atoms): 1,523 to 2,465 s each on 16 vCPUs (AMD EPYC).", "HSE06 levels in VASP, 3 runs (98 to 102 atoms): 169 to 275 s each on 16 vCPUs (AMD EPYC).", "r²SCAN optical spectrum in VASP, 3 runs (98 to 102 atoms): 500 to 1,426 s each on 16 vCPUs (AMD EPYC, Intel Xeon).", "r²SCAN response to a field in VASP (102 atoms): 5,232 s on 16 vCPUs (AMD EPYC).", "r²SCAN+rVV10 force constants in VASP (102 atoms): 877 s on 16 vCPUs (AMD EPYC)."]}